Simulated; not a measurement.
{"what": "Modifying a surface, as before an etch: N replaced by 3 F, on bare TiN(100)", "coverage": "1 exchange in the cell, which is 1.4 per nm², or 1/8 for each (1×1) cell of the unreconstructed face", "series": "The coverage changes, through 1, 2, 4 and 6 in the cell.", "method": "Plane-wave PAW DFT in our DFT code, with a smooth cutoff centred on 570 eV, a shifted 4×4 mesh, a dipole correction, and Gaussian smearing of 0.2 eV, extrapolated to zero. Slabs and gases were relaxed in r²SCAN+rVV10. RPBE and rev-vdW-DF2 are single points on the r²SCAN+rVV10 structures and lattice, and of those only rev-vdW-DF2 has dispersion. The cell keeps the untreated lattice, so a modified layer can be strained. Energies have no zero-point, thermal or spin–orbit terms, and none is a barrier. Each slab's energy had a search for lower electronic states, spin-polarised ones included. Each gas is the lowest of a few shapes, in each functional's own lowest spin, which needn't be the measured ground state.", "starting_surface": "Ti₃₂N₃₂, over 71.4 Å². The slab was cut from the bulk crystal, with 4 atomic layers. The lowest 2 are held at the bulk's places.", "search": "Basin hopping with short anneals, on the learned potentials PET-MAD-XS and PET-MAD-S (1.6), which have no spin, tried 5,256 structures, with the added atoms on the surface, in its bonds and beneath it. The lowest structures with other added elements were also tried here, first on a learned potential. The surface's own atoms could move, but none was added or lost beyond the exchange, which fixes only the net composition. A structure didn't count if a molecule had come off, if two like added atoms had bonded, if one lay among the held atoms, or if it stood over 6 Å above the starting top. DFT calculated 15 of them and relaxed 2, with PET-MAD-S choosing the optimiser's steps. DFT ranked them without spin, apart from the few that had a search for lower states. The lowest in this cell needn't be the real surface's form, nor one that it can reach.", "known_errors": "This surface's values haven't been checked against measurements. On elemental metals, r²SCAN+rVV10 overbound 14 measured adatoms by a mean 12% of their bonds (0.41 eV), and RPBE erred by 5%. Against nine measured enthalpies of reactions among main-group gases, the bare electronic energies were off by a mean 2% (0.16 eV) in r²SCAN+rVV10, 8% in RPBE, 5% in rev-vdW-DF2 and 2% in HSE06. Against four of tungsten's fluorides, which also lack spin–orbit coupling, r²SCAN+rVV10 overbound by a mean 7% (0.9 eV). Removal energies haven't been checked against measurements, and aren't etch rates. They can jump by several eV between coverages, with how well the hole heals. Of about 1,600 whose remaining atoms another calculation also reached, a fifth were over 10% lower with the rest in its lowest known form. RPBE's removal energies can be far below the others'. In one test each on Si, TiN and HfO₂, relaxing the slabs in RPBE at its own volume raised them by 1, 5 and 19% (up to 0.65 eV), which closed under a fifth of that difference. A second search, twice as hard and from another seed, ended over 0.05 eV a cell above or below the first in 3 of 78 plain overlayers, and in 33 of 76 rebuilt layers. Those 33 differed by a median 3% of the mean reaction energy (0.04 eV), and four by over 10%. On the same structures and one k-point, VASP differed from our DFT code by a mean 0.7% in both 173 reaction energies (0.01 eV) and 100 removal energies (0.03 eV). We relaxed six structures on this face again in r²SCAN+rVV10, on a slab with two more free layers. That raised their mean reaction energies by 1 to 5% (0.05 to 0.13 eV), and moved their changes of the work function by at most 4%.", "lowest_structure_in_r²SCAN+rVV10": "The added atoms lie on the surface, and break none of its back bonds.", "reaction_energies_eV (negative is downhill)": [{"reaction": "N(surface) + 3 HF(g) → 3 F(surface) + NH₃(g)", "mean_from_the_starting_surface": {"r²SCAN+rVV10": -3.57, "RPBE": -2.68, "rev-vdW-DF2": -3.06}, "methods_on_its_sign": "they agree"}, {"reaction": "N(surface) + 3/2 F₂(g) → 3 F(surface) + 1/2 N₂(g)", "mean_from_the_starting_surface": {"r²SCAN+rVV10": -11.01, "RPBE": -9.97, "rev-vdW-DF2": -10.35}, "methods_on_its_sign": "they agree"}], "taking_off_an_atom": {"about": "The energy to take one atom of the surface into the gas, alone or with ligands from within 5 Å. PET-MAD-S ranked up to 12 unlike atoms that have enough within that reach, mostly with only their own and the nearest others, and DFT relaxed what the easiest of those left behind. That had no further search, so each value is an upper bound on its reaction's energy in this cell. A lone atom was taken from a modified site. Bonds and moves are net changes, since a like atom can drop into the hole. Only these products were tried.", "from_this_surface": [{"leaves_as": "TiF(g)", "its_unpaired_electrons_in_r²SCAN+rVV10": 3, "energy_eV": {"r²SCAN+rVV10": 6.52, "RPBE": 5.42, "rev-vdW-DF2": 6.78}, "methods_on_the_sign": "they agree", "bonds_cut": {"Ti–N": 5, "Ti–F": 2}, "its_ligands": "It had 1 of its 1 ligand, but by the net change it left 1 of those behind, and took 1 from other atoms.", "atoms_tried": 4, "largest_move_of_the_rest_Å": 0.34}, {"leaves_as": "NF₃(g)", "its_unpaired_electrons_in_r²SCAN+rVV10": 0, "energy_eV": {"r²SCAN+rVV10": 16.38, "RPBE": 13.85, "rev-vdW-DF2": 15.3}, "methods_on_the_sign": "they agree", "bonds_cut": {"Ti–N": 5, "Ti–F": 7}, "its_ligands": "It had none of its 3 ligands, and took 3 from other atoms.", "atoms_tried": 3, "largest_move_of_the_rest_Å": 0.32, "with_the_rest_in_its_lowest_known_form": {"about": "Another calculation reached a lower structure of the remaining atoms, by taking NO off the surface with N replaced by O (1 in the cell). Getting there from this one may take several hops, which weren't calculated.", "energy_eV": {"r²SCAN+rVV10": 16.11, "RPBE": 13.65, "rev-vdW-DF2": 15.06}}}], "from_the_starting_surface": [{"leaves_as": "Ti(g)", "its_unpaired_electrons_in_r²SCAN+rVV10": 4, "energy_eV": {"r²SCAN+rVV10": 8.52, "RPBE": 8.07, "rev-vdW-DF2": 9.17}, "methods_on_the_sign": "they agree", "bonds_cut": {"Ti–N": 5}, "atoms_tried": 1, "largest_move_of_the_rest_Å": 0.13}]}, "the_modified_layer": {"about": "All in r²SCAN+rVV10, as means over each group. For the surface's own atoms, two numbers are the values before and after the modification. Bonds are judged by distance. A back bond joins two of the starting surface's atoms, other than H and terminal groups, and counts as broken once it's 25% longer or another atom has gone into it. ICOHP (more negative for a stronger covalent bond, and not a bond energy) and the bond order ICOBI come from our DFT code's own, still provisional projection, and compare only between bonds of the same elements. Bader's charges are left out where their basins are in doubt. Löwdin's depend on the projection, and show only trends.", "added_atoms": [{"atoms": "2 F, bonded to 1 Ti", "height_over_those_Å": 1.76, "Bader_charge_e": -0.69, "Löwdin_charge_e": -0.47, "F–Ti": {"length_Å": 1.813, "ICOHP_eV": -5.69, "ICOBI": 0.77}}, {"atoms": "1 F, bonded to 5 Ti", "height_over_those_Å": 0.38, "Bader_charge_e": -0.86, "Löwdin_charge_e": -0.54, "F–Ti": {"length_Å": 2.286, "range_Å": [2.22, 2.31], "ICOHP_eV": -1.38, "ICOBI": 0.13}}], "lowest_and_highest_added_atom_over_the_starting_top_Å": [-0.09, 1.88], "mean_distance_to_the_nearest_like_added_atom_Å": {"F": 2.71}, "the_surface's_atoms": [{"atoms": "3 Ti, bonded to 1 F of the added atoms", "rise_Å": -0.03, "Bader_charge_e": [1.82, 1.81], "change_of_Löwdin_charge_e": 0.02, "back_bonds_an_atom": {"before": 5.3, "kept": 4.3, "lost_in_the_exchange": 1.0}, "kept_back_bonds": {"to": "N", "length_Å": [2.095, 2.055], "ICOHP_eV": [-3.38, -3.77], "ICOBI": [0.524, 0.594]}}, {"atoms": "2 Ti, bonded to 2 F of the added atoms", "rise_Å": 0.28, "Bader_charge_e": [1.84, 2.03], "change_of_Löwdin_charge_e": 0.17, "back_bonds_an_atom": {"before": 5.0, "kept": 4.0, "lost_in_the_exchange": 1.0}, "kept_back_bonds": {"to": "N", "length_Å": [2.086, 2.1], "ICOHP_eV": [-3.55, -3.5], "ICOBI": [0.585, 0.563]}}], "broken_back_bonds_in_the_cell": 0}, "levels_eV": {"work_function_before_and_after": {"r²SCAN+rVV10": [2.8, 4.3], "RPBE": [2.63, 4.12], "rev-vdW-DF2": [3.19, 4.59]}, "its_change": {"r²SCAN+rVV10": 1.5, "RPBE": 1.49, "rev-vdW-DF2": 1.4}}, "other_structures": {"others_that_r²SCAN+rVV10_relaxed_to_within_0.01_to_0.2_eV_a_cell": 1}, "structure": {"about": "Relaxed in r²SCAN+rVV10, in Cartesian Å, and without its 32 deepest atoms.", "cell": [[8.449, 0.0, 0.0], [0.0, 8.449, 0.0], [0.0, 0.0, 26.0]], "added": ["F 0.00 4.48 10.26", "F 0.00 8.19 10.26", "F 0.00 6.34 8.30"], "others": ["Ti 0.00 4.04 8.51", "Ti 0.00 0.19 8.51", "N 4.22 6.34 8.43", "N 0.00 2.11 8.41", "N 4.22 2.11 8.39", "N 2.12 8.43 8.35", "N 2.12 4.24 8.35", "N 6.33 4.24 8.35", "N 6.33 8.43 8.35", "Ti 2.30 6.34 8.25", "Ti 6.15 6.34 8.25", "Ti 2.16 2.11 8.22", "Ti 6.29 2.11 8.22", "Ti 4.22 4.18 8.22", "Ti 4.22 0.04 8.22", "N 0.00 4.24 6.31", "N 0.00 8.44 6.31", "N 2.10 6.34 6.25", "N 6.35 6.34 6.25", "Ti 4.22 6.34 6.25", "N 2.11 2.11 6.23", "N 6.34 2.11 6.23", "N 4.22 4.22 6.23", "N 4.22 0.00 6.23", "Ti 6.39 4.24 6.22", "Ti 2.06 4.24 6.22", "Ti 2.06 8.43 6.22", "Ti 6.39 8.43 6.22", "Ti 4.22 2.11 6.20", "Ti 0.00 2.11 6.20", "Ti 0.00 6.34 6.08"]}, "run_times": ["r²SCAN+rVV10 relaxation of the starting surface in our DFT code, with other functionals' single points (64 atoms): 906 s on 16 vCPUs (AMD EPYC).", "r²SCAN+rVV10 relaxations of a gas in our DFT code, with other functionals' single points, 7 runs (1 to 4 atoms): 56 to 1,892 s each on 8 vCPUs (AMD EPYC).", "relaxations with the treatment undone, on the learned potential PET-MAD-S (1.6): 81 s on 32 vCPUs (Intel Xeon).", "r²SCAN+rVV10 relaxations of the surfaces that products leave behind, in our DFT code, with other functionals' single points, 3 runs (62 to 64 atoms): 399 to 900 s each on 32 vCPUs (AMD EPYC, AMD EPYC 9755).", "basin hopping on the learned potentials PET-MAD-XS and PET-MAD-S (1.6), 2 runs (66 atoms): 590 to 626 s each on 16 vCPUs (AMD EPYC).", "r²SCAN+rVV10 relaxations of a coverage's candidates in our DFT code, with other functionals' single points (66 atoms): 841 s on 32 vCPUs (AMD EPYC).", "relaxations with a learned potential, and not DFT (66 atoms): 1 s on one shared H100."]}